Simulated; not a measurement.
{"formula": "Cs3CoO4", "space_group": "Pnma", "property": "electric field gradients and quadrupole couplings", "method": {"name": "r²SCAN+U (U = 2.3 eV on Co)", "program": "dft", "known_error": "In our tests on 74 crystals, none a known magnet or with a U, 83 quadrupole couplings lay typically 10% from the measured ones, but small ones can be far off, and in four salts with nearly degenerate d orbitals Fe's Mössbauer splittings were mostly 1.6 to 3 times too large."}, "notes": ["The gradients are for atoms at rest. Vzz is the tensor's principal value of largest size. A coupling is the size of eQVzz/h, for the isotope's tabulated quadrupole moment Q (Stone, IAEA, INDC(NDS)-0833, 2021). A site's number counts its element's sites in the structure's order.", "The gradients are those of the magnetic state, whose order, uneven filling of the orbitals or slight distortion can give a site a gradient or an asymmetry that the structure's symmetry forbids. Where it makes a site's atoms differ, the largest is given. An NQR line leaves out the hyperfine field of that order, which would split it.", "The remaining notes are on the crystal's structure and ground state.", "In our tests on oxides, the gap in r²SCAN with a U missed measured ones by 0.5 eV on average, and was about as often too wide as too narrow.", "r²SCAN+U can choose the wrong magnetic order, or give one to a crystal that really has none."], "caution": "Some of these results are doubtful; see the notes after them.", "values": {"sites": {"Cs1": {"Vzz_1e21_V_per_m2": 11.4, "asymmetry": 0.54, "isotope": "133Cs", "quadrupole_coupling_size_MHz": 0.948, "highest_NQR_line_MHz": 0.197}, "Cs2": {"Vzz_1e21_V_per_m2": 4.84, "asymmetry": 0.88, "isotope": "133Cs", "quadrupole_coupling_size_MHz": 0.402, "highest_NQR_line_MHz": 0.079}, "Co": {"Vzz_1e21_V_per_m2": 0.79, "asymmetry": 0.26, "Vzz_axis": "at 63° to its shortest bond (to O)", "isotope": "59Co", "quadrupole_coupling_size_MHz": 8.07, "highest_NQR_line_MHz": 1.72}, "O1": {"Vzz_1e21_V_per_m2": 7.8, "asymmetry": 0.53, "isotope": "17O", "quadrupole_coupling_size_MHz": 4.83, "highest_NQR_line_MHz": 1.38}, "O2": {"Vzz_1e21_V_per_m2": 8.0, "asymmetry": 0.52, "isotope": "17O", "quadrupole_coupling_size_MHz": 4.95, "highest_NQR_line_MHz": 1.42}, "O3": {"Vzz_1e21_V_per_m2": 7.36, "asymmetry": 0.53, "isotope": "17O", "quadrupole_coupling_size_MHz": 4.56, "highest_NQR_line_MHz": 1.3}}}, "structure": {"cell": {"a": 8.242, "b": 10.219, "c": 8.441}, "sites": [["Cs", "4c", 0.1861, 0.25, 0.0675], ["Cs", "8d", 0.0239, 0.5373, 0.2791], ["Co", "4c", 0.2308, 0.25, 0.5092], ["O", "4c", 0.0428, 0.25, 0.4156], ["O", "4c", 0.2402, 0.25, 0.7159], ["O", "8d", 0.189, 0.5987, 0.9604]], "relaxed_in": "r²SCAN+U (U = 2.3 eV on Co)", "starting_structure": "a calculated one from the Alexandria database"}, "ground_state": {"method": "r²SCAN+U", "program": "dft", "energy_above_hull_meV_per_atom": 37, "magnetic_order": "ferromagnetic", "kind_of_order_is_decided_in_this_method": false}, "notes_on_the_results": {"notes": ["By Löwdin's projections, Co's d orbitals hold 6.94 electrons, and dxy + dx²−y² − (dxz + dyz)/2 − dz² is −0.22, with z along the axis of Vzz. These counts move charge from anions to cations, so they compare only between sites with like neighbours, and to about 0.03 electron. A positive imbalance makes Vzz more positive, but uneven p orbitals, which aren't counted, often outweigh it.", "Where the asymmetry is near 1, Vzz's sign and axis say little.", "The remaining notes are on the crystal's structure and ground state.", "The magnetic order is undecided, since the lowest states are too close to rank with confidence.", "The electrons with a U may settle in several states, and this is the lowest that a search found in this cell."]}, "run_times": {"this_property": ["r²SCAN+U single point with electric field gradients (32 atoms, 72 k-points, spin-polarised): 1.9 min on 16 vCPUs (Intel Xeon).", "r²SCAN+U single point (32 atoms, 72 k-points, spin-polarised): 2.1 min on 16 vCPUs (Intel Xeon).", "Together these used 63 vCPU-minutes."]}}